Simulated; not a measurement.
{"formula": "RbBr2Cl", "space_group": "R3m", "property": "band gap", "method": {"name": "HSE06, without phonons or spin–orbit coupling, but for the values that name the coupling", "program": "dft", "known_error": "In our tests on 150 semiconductors to which it gave 1 to 4 eV, HSE06 missed the measured gap by 0.3 eV on average, and was up to about 1 eV too narrow in ionic ones."}, "notes": ["HSE06's band edges were sought on its k-mesh, at points where the ground state's bands lie at or near their edges, and where its own levels pointed to a narrower gap. So a place that symmetry doesn't fix is usually taken from those bands, and is only rough.", "In our tests on 16 gaps under 4 eV, HSE06 with the coupling was 0.2 eV narrower than measured on average, and it can be 1 eV narrower in an ionic crystal.", "Coordinates of k are in the reciprocal axes of the conventional cell."], "caution": "The crystal's structure or ground state is in some doubt; see the notes after the results.", "values": {"band_gap_eV": 3.19, "gap_type": "indirect", "valence_top_at": "zone-boundary point k = (0, 0.5, 1)", "conduction_bottom_at": "near k = (0, 0, 0.6)", "least_direct_gap_eV": 3.5, "least_direct_gap_at": "near k = (0, 0.61, 0.68)", "band_gap_with_spin_orbit_eV": 3.11}, "structure": {"cell": {"a": 6.071, "c": 11.787}, "sites": [["Rb", "3a", 0, 0, 0], ["Br", "3a", 0, 0, 0.2972], ["Br", "3a", 0, 0, 0.5103], ["Cl", "3a", 0, 0, 0.7181]], "relaxed_in": "r²SCAN+rVV10", "starting_structure": "a calculated one from the Alexandria database"}, "ground_state": {"method": "r²SCAN+rVV10", "program": "dft", "energy_above_hull_meV_per_atom": 40, "band_gap_eV": 2.29, "magnetic_order": "none"}, "notes_on_the_results": {"notes": ["The gap with spin–orbit coupling is HSE06's, less the 0.08 eV that the coupling takes from the gap in r²SCAN on this structure.", "The remaining notes are on the crystal's structure and ground state.", "The crystal's relaxation began in space group Cm with 4 atoms in the primitive cell, and ended within 0.03 Å of the higher symmetry of space group R3m.", "The crystal lies 40 meV per atom above another structure of this formula, one from our own calculations in space group Pnma."]}, "run_times": {"this_property": ["HSE06 single point with band energies (4 atoms, 80 k-points, bands at 7 k-points): 17 s on 16 vCPUs (Intel Xeon).", "r²SCAN single point, 2 runs (4 atoms): 7 s (80 k-points) and 14 s (288 k-points) on 4 vCPUs (Intel Xeon).", "r²SCAN single point with band energies, 4 runs (4 atoms, 80 k-points): from 7 s (bands at 10 k-points) to 18 s (bands at 143 k-points) on 4 vCPUs (Intel Xeon), summing to 47 s.", "r²SCAN+SOC single point with band energies (4 atoms, 80 k-points, with a search for the band edges over many further k-points): 14 s on 16 vCPUs (Intel Xeon).", "Together these used 13 vCPU-minutes.", "Of these, the runs added for a study of the band edges with spin–orbit coupling (methods run: r²SCAN, r²SCAN+SOC) used 8.3 vCPU-minutes.", "A calculation may also rest on runs that weren't added for it."]}}